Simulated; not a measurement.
{"material": "amorphous Sn₄₉In₃₁Al₂₀ oxide", "nominal_atomic_percent": {"Al": 7.29, "In": 11.29, "O": 63.57, "Sn": 17.85}, "how_its_cells_were_made": "The learned potential PET-MAD-S 1.6 cooled 6 melts of about 99 atoms (starting temperature 3400 to 4100 K) at 74 to 89 K/ps, with its pressure corrected to DFT's, to 45% of their starting temperature, and then to 300 K in a few ps. VASP, in r²SCAN+rVV10 without spin, then relaxed each glass's atoms and volume at 0 K. Springs kept the hot anions from pairing. So fast a quench leaves more disorder than a real glass has, and the composition may really crystallise or unmix.", "cell": "Number 5 of 6. One cell's values scatter about the glass's.", "atoms_in_the_cell": {"Al": 7, "In": 11, "O": 63, "Sn": 18}, "structure": {"method": "A learned potential's quench, last relaxed in r²SCAN+rVV10 by our DFT code.", "cubic_cell_side_angstrom": 10.71, "positions_angstrom": {"Al": [[1.76, 3.21, 5.77], [9.6, 6.74, 4.79], [5.25, 7.38, 2.21], [1.77, 5.89, 4.71], [4.94, 1.74, 5.03], [1.91, 0.95, 10.67], [0.18, 5.98, 1.86]], "In": [[5.0, 4.77, 10.1], [0.88, 9.21, 4.91], [4.65, 4.55, 3.05], [2.83, 6.9, 0.62], [7.3, 2.47, 8.38], [9.98, 3.25, 3.46], [5.33, 1.79, 0.74], [1.78, 5.18, 8.2], [7.47, 4.35, 5.26], [8.99, 8.84, 7.19], [2.12, 3.86, 0.98]], "O": [[4.69, 8.69, 6.63], [6.59, 1.02, 4.51], [7.53, 9.55, 8.74], [3.5, 0.51, 0.56], [1.35, 2.65, 10.17], [8.18, 4.3, 3.12], [5.95, 10.52, 1.1], [4.12, 2.8, 10.11], [2.81, 8.59, 9.54], [4.81, 1.06, 6.67], [4.88, 0.14, 8.96], [4.61, 5.91, 1.28], [0.91, 10.16, 0.31], [9.63, 1.56, 8.83], [4.43, 0.85, 3.47], [6.87, 5.79, 10.3], [5.73, 6.24, 3.53], [0.65, 2.14, 6.54], [9.12, 6.41, 1.51], [0.72, 7.14, 0.48], [1.23, 3.21, 3.98], [6.17, 5.91, 6.19], [3.59, 3.0, 2.18], [7.18, 9.02, 6.1], [10.6, 4.15, 1.4], [1.35, 1.59, 1.67], [1.19, 4.93, 6.11], [10.4, 8.88, 2.8], [3.18, 2.23, 5.11], [1.08, 7.26, 8.18], [6.78, 7.8, 1.4], [2.93, 3.47, 7.29], [7.46, 0.86, 7.03], [8.78, 8.99, 0.26], [3.58, 6.18, 7.54], [8.09, 7.29, 4.07], [10.61, 4.56, 8.95], [3.4, 5.09, 4.73], [2.84, 5.18, 10.07], [8.39, 3.77, 10.36], [1.75, 9.79, 6.77], [8.68, 7.17, 8.59], [5.34, 3.62, 8.07], [0.15, 6.11, 3.73], [5.42, 8.15, 9.6], [9.7, 1.17, 3.49], [1.98, 5.64, 2.14], [1.54, 10.59, 3.57], [2.21, 7.55, 5.25], [2.18, 0.78, 8.83], [9.88, 10.53, 6.11], [10.27, 9.76, 8.72], [7.04, 1.39, 10.06], [9.55, 1.15, 0.75], [9.06, 5.6, 5.95], [3.96, 8.43, 1.44], [6.05, 3.71, 1.34], [5.52, 3.49, 5.02], [7.79, 4.14, 7.48], [5.32, 8.65, 3.65], [10.22, 7.96, 5.81], [8.86, 2.84, 5.27], [7.94, 9.96, 3.16]], "Sn": [[7.28, 7.78, 10.05], [10.13, 2.94, 10.35], [9.18, 5.38, 7.9], [4.39, 9.59, 10.54], [0.53, 0.57, 7.59], [0.76, 8.53, 9.78], [8.61, 0.11, 9.99], [6.2, 7.56, 5.09], [8.49, 0.91, 5.15], [0.01, 0.06, 2.14], [4.5, 4.73, 6.46], [2.52, 1.63, 3.33], [3.86, 1.91, 8.29], [2.82, 8.08, 7.2], [8.53, 8.26, 2.3], [7.77, 4.84, 1.22], [5.95, 10.15, 7.38], [6.03, 10.4, 3.08]]}}, "density": {"method": "The volume that VASP's r²SCAN+rVV10 gave after the learned potential's quench.", "known_error": "It was 4% from the measured density (root mean square) in 45 oxide glasses and dense films.", "g_per_cm3": 6.21}, "thermal_conductivity": {"method": "Calculated by the harmonic theory of Allen and Feldman, in r²SCAN+rVV10 without spin, by our plane-wave PAW DFT code. That relaxed the cell's atoms again at its volume, to 0.003 eV/Å, and found its force constants by perturbation theory, at 500 eV and Γ. They were interpolated to 4×4×4 wavevectors, with the long-ranged forces of the Born charges. A mode's diffusivity sums its couplings to the others by the heat flux, and we gave that sum's delta function a Gaussian's standard deviation of 1.2 meV, which is four spacings of the lower half of the modes. The modes have Bose–Einstein statistics, and the structure is frozen at every temperature. Anharmonicity, the long free paths of sound waves, any electrons' heat and a film's interfaces are left out.", "known_error": "It usually reads low, and it failed its check on films. For about 55 bulk oxide glasses at room temperature, it gave a median 0.8 of the measured value, and 0.65 to 1.1 for eight in ten. About a quarter of those were measured as diffusivities, which we multiplied by our own heat capacities. For 19 oxide and nitride films the median was 0.8 too, but that range was 0.5 to 1.6, and it predicted the changes between one laboratory's films no better than assuming none. In–Zn and In–Ga–Zn oxides read 0.45 to 0.75, and no oxide of Hf or Zr could be checked. Other temperatures are nearly unchecked, and the cold values can be much lower still, as Si₃N₄'s was at 100 K.", "cautions": ["Some of these results are doubtful; see the notes after them."], "at_300_k_w_per_m_k": 0.804, "along_x_y_and_z_at_300_k_w_per_m_k": [0.85, 0.814, 0.749], "by_temperature_w_per_m_k": {"100 K": 0.419, "150 K": 0.566, "200 K": 0.673, "250 K": 0.75, "300 K": 0.804, "400 K": 0.872, "500 K": 0.909, "600 K": 0.931}, "notes_on_the_results": {"cautions": ["In this cell, some interpolated modes away from Γ are imaginary, and are left out."]}}, "dielectric_response": {"method": "Perturbation theory in r²SCAN+rVV10 by our DFT code, on a shifted 2×2×2 mesh, with the ions' part from the harmonic modes at Γ. One soft mode can dominate that part in a cell.", "known_error": "These weren't themselves checked against measurements. In 356 oxide cells both constants were a median 2% above those of a method in VASP, whose static constant erred by about 25% against measured oxides. That one was 1.6 to 1.8 times too high for five of nine films with much La or Zr, and only 0.4 to 0.6 of the four highest measured constants, those of Nb₂O₅, SrTa₂O₆, LaLuO₃ and a bismuth borate.", "electronic_dielectric_constant": 4.14, "static_dielectric_constant": 20.3, "mean_born_charges_e": {"Al": 2.96, "In": 3.3, "O": -2.07, "Sn": 4.07}}, "run_times": ["r²SCAN+rVV10 relaxation, perturbation theory with a field and Allen–Feldman sums in our DFT code (99 atoms): 659 s on 16 vCPUs (AMD EPYC)."]}